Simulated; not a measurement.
{"formula": "ZnSb2Te", "space_group": "R3m", "property": "band gap under pressure", "method": {"name": "r²SCAN+rVV10, from cells of slightly less and more volume with the shape and atoms relaxed, at 0 K", "program": "dft", "known_error": "In our tests of r²SCAN on nine mostly stiff crystals without moments, the gap's dE/d ln V was on average 1.0 eV from the measured one and its dE/dP 7 meV per GPa, though a soft crystal's error per GPa can be many times that."}, "notes": ["Its molecules, chains or layers are only weakly bound to one another, so the modulus, and any slope per GPa, is rough.", "The remaining notes are on the crystal's structure and ground state.", "Without spin–orbit coupling, a narrow gap in r²SCAN+rVV10 of a compound of Sb, Te, Hg or Tl can be too wide as well as too narrow."], "caution": "Some of these results are doubtful; see the notes after them.", "structure": {"cell": {"a": 4.241, "c": 23.973}, "sites": [["Zn", "3a", 0, 0, 0], ["Sb", "3a", 0, 0, 0.1126], ["Sb", "3a", 0, 0, 0.8432], ["Te", "3a", 0, 0, 0.6296]], "relaxed_in": "r²SCAN+rVV10", "starting_structure": "a calculated one from the Alexandria database"}, "values": {"gap_slope_with_pressure_meV_per_GPa": -4.0, "gap_slope_with_log_volume_eV": 0.13, "least_direct_gap_slope_with_log_volume_eV": -1.94, "hydrostatic_bulk_modulus_GPa": 33.2}, "ground_state": {"method": "r²SCAN+rVV10", "program": "dft", "energy_above_hull_meV_per_atom": 89, "band_gap_eV": 0.08, "band_gap_with_spin_orbit_eV": 0.0, "magnetic_order": "none"}, "notes_on_the_results": {"notes": ["With 1% less and more volume (steps of 0.01 in ln V), and the shape and atoms relaxed, the pressure changes by +0.35 and −0.32 GPa, which is a bulk modulus of 33.2 GPa. Each 1% of volume changes a by 0.21% and c by 0.59%.", "The r²SCAN+rVV10 gap changes by −1 meV when squeezed and by +2 meV when stretched, so dE/d ln V is 0.13 eV and dE/dP is −4.0 meV per GPa.", "The least direct gap changes by +19 meV when squeezed and by −20 meV when stretched, so its dE/d ln V is −1.94 eV and its dE/dP is 58.2 meV per GPa.", "A slope of under 1 eV in the volume is within the method's error, so even its sign is unsure.", "Spin–orbit coupling closes the gap in r²SCAN+rVV10, so these values, which leave it out, may be far off."]}, "run_times": {"this_property": ["r²SCAN+rVV10 relaxation in a fixed cell, 5 runs (4 atoms, 392 k-points): from 7 s (1 step) to 15 s (4 steps) on 4 vCPUs (AMD EPYC), summing to 57 s.", "r²SCAN+rVV10 single point with band energies, 3 runs (4 atoms, 242 k-points, bands at 154 k-points): 9 s each on 4 vCPUs (AMD EPYC), summing to 27 s.", "Together these used 5.6 vCPU-minutes."]}}